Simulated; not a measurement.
{"formula": "Y3CuGeSe7", "space_group": "P6_3", "property": "refractive index and optical absorption", "method": {"name": "r²SCAN by independent particles, moved to HSE06's gap, without excitons, local fields, phonons or spin–orbit coupling", "program": "dft", "known_error": "In our tests on 54 crystals with direct gaps over 1.2 eV, it missed the refractive index measured below the gap by 3% on average, while Abbe numbers were about a quarter too high, and absorption near the edge was often only half the measured."}, "notes": ["The onsets share the error of HSE06's gap. In our tests on 80 compounds of Cu or Ag, HSE06 missed the measured gap by 0.35 eV on average, and was usually too narrow.", "Coordinates of k are in the reciprocal axes of the conventional cell.", "The remaining notes are on the crystal's structure and ground state.", "r²SCAN puts Cu's and Ag's filled d levels too high, so such a compound's gap is typically 0.6 to 1.1 eV too narrow, and can close."], "caution": "Some of these results are doubtful; see the notes after them.", "structure": {"cell": {"a": 10.267, "c": 6.18}, "sites": [["Y", "6c", 0.1406, 0.3573, 0], ["Cu", "2a", 0, 0, 0.4282], ["Ge", "2b", "1/3", "2/3", 0.5832], ["Se", "2b", "1/3", "2/3", 0.2038], ["Se", "6c", 0.0938, 0.5724, 0.7456], ["Se", "6c", 0.1064, 0.2615, 0.4491]], "relaxed_in": "r²SCAN", "starting_structure": "a calculated one from the Materials Project"}, "values": {"refractive_index_at_long_wavelengths": 2.81, "electronic_permittivity": 7.89, "refractive_index_at_589_nm": 3.1, "refractive_index_at_589_nm_by_polarisation": {"across c": 3.13, "along c": 3.05}, "birefringence_at_long_wavelengths": 0.036, "birefringence_at_589_nm": 0.087, "abbe_number": null, "onset_of_direct_absorption_at_1_per_μm_eV": 2.37, "onset_above_band_gap_eV": 0.31, "onset_of_direct_absorption_at_10_per_μm_eV": 2.98, "direct_absorption_at_589_nm_per_μm": 0.0074, "efficiency_of_an_ideal_solar_cell_0.5_μm_thick_by_direct_absorption_percent": 13.1}, "ground_state": {"method": "r²SCAN", "program": "dft", "energy_above_hull_meV_per_atom": 9, "magnetic_order": "none"}, "notes_on_the_results": {"notes": ["Every transition is moved up by 0.59 eV, which makes the least direct gap 2.07 eV, as in HSE06. That is also its band gap, to within 0.02 eV.", "The transition across r²SCAN's least direct gap, at a point near k = (0, 0, 0.34), is forbidden or nearly so: its Kane energy 2|p|²/m is under 0.01 eV. The first transition at that point whose mean Kane energy is 1 eV or more lies 1.20 eV higher.", "Direct absorption that is under 1 per μm, but can still matter in a thick piece, begins at the least direct gap of 2.07 eV.", "Some polarisation reaches 1 per μm at 2.32 eV, and at 2.66 eV all of them do, a spread of 0.33 eV. By axis, it is first reached at 2.32 eV across c and 2.66 eV along c.", "Up to 9 eV, the mean ε₂, smoothed, has a peak of 11 at 4.6 eV.", "Light of 589 nm lies above the direct gap, so the index there is the real part of a complex one, which we haven't tested and which can change fast with the wavelength. The mean index rises by 0.3525 from 656 to 486 nm, for an Abbe number of 6.0, which doesn't count, since the crystal absorbs at or near those wavelengths.", "Sunlight (AM1.5G) offers 13.3 mA/cm² above the band gap of 2.06 eV, of which a film 500 nm thick on a mirror, with no reflection at its front, absorbs 8.2. With only the radiative loss of a perfect absorber with that gap, a film's efficiency would be 13.1%.", "Spin–orbit coupling, which is left out, narrows the band gap by 0.06 eV, and may move the onsets by as much."]}, "run_times": {"this_property": ["HSE06 single point with band energies (24 atoms, 45 k-points, bands at 6 k-points): 99 s on 32 vCPUs (AMD EPYC).", "r²SCAN single point with independent-particle optics, 2 runs (24 atoms, 45 k-points): 83 s (1 k-point for the optics, 65 empty bands) and 54 min (134 empty bands) on 4 vCPUs (AMD EPYC).", "Together these used 4.6 vCPU-hours."]}}